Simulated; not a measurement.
{"property": "XPS core-level shifts at a defect", "host": "zircon, ZrSiO₄", "formula": "ZrSiO4", "space_group": "I4_1/amd", "defect": "F on a site of O next to a vacancy of Si", "symbol": "F_O–v_Si(-3)", "charge": -3, "series": ["Core-level shifts of F in zircon, ZrSiO₄", "Core-level shifts of the host's atoms around a guest on a site of O next to a vacancy of Si in zircon, ZrSiO₄"], "method": "Every value is calculated by DFT, and not measured, in the plane-wave PAW program VASP 6.6.1. The cell has 180 sites, on a lattice from r²SCAN in our DFT code, with one mean-value k-point, a cutoff of 410 eV and the PAW files F, O, Si_GW and Zr_sv. The start is the lowest state of this charge in an earlier search of many sites, shapes and spins, in r²SCAN and HSE06. Its relaxation is in the meta-GGA r²SCAN, as a closed shell. That state's bonds, charges and core levels are used to choose at most three atoms, within 5.5 Å of the defect. On that structure, r²SCAN, the screened hybrid HSE06 and the GGA PBEsol give each one's binding energy as the difference of two total energies (ΔSCF), without and with a whole core hole. Its electron leaves the cell, the valence electrons relax, and the atoms and the other core electrons are held. The hole has no spin, and there is no spin–orbit coupling. Such an energy holds a constant of the PAW file, so only its shift is given, from a reference in the same supercell. Our own code aligns each cell with the perfect one by its far atoms' core levels, and takes out the potential of a charged defect's images, as Kumagai and Oba's point charges (Phys. Rev. B 89, 195205) in the crystal's calculated static permittivity. Bader charges are from critic2, with the smooth valence density summed in the whole density's basins, so they can differ from all-electron ones. The warm-ups start from neutral atoms' density, which in a charged cell draws a harmless warning from VASP's mixer (BRMIX).", "definitions": "A positive shift is to a higher binding energy. It's that between two peaks of one sample, with one Fermi level, in the limit of few defects. A defect that moves the Fermi level also moves all the peaks together, which isn't counted. A charged defect's own potential is counted, with no screening by free carriers or by a nearby defect of the other sign. The initial-state part is from the Kohn–Sham core level in the ground state, and the screening part is the rest, which is negative where the electrons screen the hole better than at the reference. The final state is the one that an SCF with a closed shell reached, and there are no satellites, widths or intensities. Few atoms lie beside a dilute defect, so a shift doesn't show that its peak could be seen. A small v is a vacancy.", "lab_check": "This method missed its lab check, whose mark was a mean miss of 25%. On 36 shifts of a host's atom with one or two known bonds changed, r²SCAN's mean miss was 0.63 eV, or 56% of the measured shifts' mean size (59% in HSE06 and 52% in PBEsol). Of the 34 that were measured at 0.3 eV or more, it gave 33 the right sign and 1 almost no shift, but it gave the smaller shift of Si–H in silicon the wrong sign. All are lines of O, C, Si, Ge or As, so no metal's line was checked, and none was measured at a lone defect in a bulk crystal. They are of the same bond at a surface, at an interface or in a film, where its strain, screening and charge differ. Our shift was too large in 13 of the 14 where our defect was charged (mostly O–H), and too small in 15 of the 22 where it was neutral. On 6 shifts between two forms of a guest, mostly in heavily doped or implanted samples, r²SCAN's mean miss was 2.55 eV (89%), with every sign right. Most of that miss is from two shifts in SiO₂ between forms of opposite charge, which it made about 2.5 times too large.", "known_error": "In our tests in r²SCAN, a cell about twice as large moved 35 shifts at 16 charged defects by a mean 0.02 eV (1.5% of their mean size) and at most 0.08, and 12 shifts at 6 neutral ones by a mean 0.04 eV (6%) and at most 0.15, at a deep defect in silicon. A cutoff of 600 eV with harder PAW files for the light elements moved 20 shifts by a mean 0.01 eV (0.7%). Like atoms' core levels in the perfect cells differ by up to 0.04 eV, and mostly by under 0.01, so a shift of under 0.1 eV means little. Searching 61 defects again, with three times the random moves, found a lower state at 7 of their 183 stable charges (4%).", "lines": [{"line": "F 1s", "atom": "F1", "which": "the defect's own F", "neighbours_in_r²SCAN": "2 Zr at 2.04 to 2.23 Å and 2 O at 2.41 to 2.59 Å", "Bader_charge_in_r²SCAN_e": -0.74, "against": "the line of F_O(+1) in the same crystal", "shift_eV": {"r²SCAN": -4.39, "HSE06": -4.43, "PBEsol": -4.19}, "agreement_between_methods": "The three methods agree on the sign. They span 0.24 eV, or 6% of their mean size.", "parts_in_r²SCAN_eV": {"initial_state": -3.88, "screening": -0.51}, "alignment_and_images_included_in_r²SCAN_eV": -1.1, "reference_sites_in_r²SCAN": [{"neighbours": "1 Si at 1.68 Å and 2 Zr at 2.31 to 2.53 Å", "Bader_charge_e": -0.87}]}, {"line": "Zr 3d", "atom": "Zr6", "which": "the Zr whose bonds the defect changes most, or one of several such, which is on or near a site of its own, 2.2 Å from the nearest part of the defect", "neighbours_in_r²SCAN": "7 O at 1.99 to 2.42 Å and 1 F at 2.23 Å", "Bader_charge_in_r²SCAN_e": 2.74, "against": "the line of Zr in the perfect crystal", "shift_eV": {"r²SCAN": -1.1, "HSE06": -1.13, "PBEsol": -1.05}, "agreement_between_methods": "The three methods agree on the sign. They span 0.08 eV, or 7% of their mean size.", "parts_in_r²SCAN_eV": {"initial_state": -1.15, "screening": 0.05}, "alignment_and_images_included_in_r²SCAN_eV": -0.82, "reference_sites_in_r²SCAN": [{"neighbours": "8 O at 2.13 to 2.28 Å", "Bader_charge_e": 2.75}]}, {"line": "O 1s", "atom": "O4", "which": "the O whose bonds the defect changes most, or one of several such, which is on or near a site of its own, 1.8 Å from the nearest part of the defect", "neighbours_in_r²SCAN": "2 Zr at 1.93 to 1.99 Å", "Bader_charge_in_r²SCAN_e": -1.15, "against": "the line of O in the perfect crystal", "shift_eV": {"r²SCAN": -2.83, "HSE06": -2.92, "PBEsol": -2.7}, "agreement_between_methods": "The three methods agree on the sign. They span 0.22 eV, or 8% of their mean size.", "parts_in_r²SCAN_eV": {"initial_state": -2.18, "screening": -0.65}, "alignment_and_images_included_in_r²SCAN_eV": -0.83, "reference_sites_in_r²SCAN": [{"neighbours": "1 Si at 1.62 Å and 2 Zr at 2.13 to 2.28 Å", "Bader_charge_e": -1.48}]}], "structure_in_r²SCAN": {"shape": "One F lies on a 3-fold site of O, with 2 Zr at 2.04 to 2.23 Å and 2 O at 2.41 to 2.59 Å. A 4-fold site of Si is empty, 1.74 Å from the F.", "largest_force_eV_per_Å": 0.03, "triplet_above_the_closed_shell_at_this_structure_and_k_point_eV": 4.89, "nearest_and_most_shifted_atoms": {"columns": "atom, x, y and z (Å from the defect's middle), Bader charge (e), and initial-state shift (eV; F 1s, O 1s, Si 2p and Zr 3d) from its own site in the perfect crystal, or for one of the defect's own atoms from its reference", "rows": ["F1 0.000 -0.659 -0.566 -0.74 -3.88", "O2 1.310 0.650 1.725 -1.16 -2.40", "O3 -1.313 0.650 1.726 -1.16 -2.40", "O4 0.000 1.930 -0.688 -1.15 -2.18", "Zr5 0.001 -2.659 -0.966 +2.75 -0.70", "Zr6 -0.001 0.756 -2.289 +2.74 -1.15", "O7 0.004 -1.429 -2.846 -1.50 -0.93", "Zr8 -0.002 0.658 3.251 +2.71 -1.65", "O9 -1.217 -2.670 0.966 -1.48 -0.66", "O10 1.223 -2.671 0.967 -1.48 -0.67", "O11 -2.112 0.624 -2.009 -1.48 -0.78", "O12 2.111 0.633 -2.010 -1.48 -0.78", "O13 2.095 -2.664 -1.364 -1.49 -0.63", "O14 -2.097 -2.670 -1.368 -1.49 -0.62", "Si15 0.003 -2.662 2.037 +3.18 -0.70", "O16 0.003 -1.484 3.141 -1.49 -0.86", "Zr17 3.178 0.661 2.097 +2.66 -1.63", "Zr18 -0.001 3.839 -0.965 +2.68 -1.40", "Zr19 -3.182 0.662 2.099 +2.67 -1.64", "O20 -2.093 0.659 4.065 -1.52 -1.21"]}, "references": {"F_O(+1)": "One F lies on a 3-fold site of O, with 1 Si at 1.68 Å and 2 Zr at 2.31 to 2.53 Å."}, "primitive_cell_Å": ["3.3114 3.3114 2.9940", "-3.3114 -3.3114 2.9940", "3.3114 -3.3114 -2.9940"], "supercell_matrix": [[-3, -2, -2], [2, 0, -1], [0, -1, 2]], "nearest_image_Å": 13.8}, "run_times": ["r²SCAN relaxation in VASP, with core levels and a triplet's single point, 2 runs (179 to 180 atoms): 1,389 to 1,967 s each on 16 vCPUs (Intel Xeon).", "r²SCAN relaxation of the perfect cell in VASP, with core levels (180 atoms): 726 s on 16 vCPUs (AMD EPYC).", "r²SCAN single point in VASP, and its Bader charges in critic2, 3 runs (179 to 180 atoms): 317 to 618 s each on 16 vCPUs (AMD EPYC, Intel Xeon).", "r²SCAN single points without a core hole and with each, in VASP, from a semilocal warm-up, 4 runs (179 to 180 atoms): 768 to 1,081 s each on 16 vCPUs (AMD EPYC).", "HSE06 single point without a core hole, in VASP, from a semilocal warm-up, 3 runs (179 to 180 atoms): 1,585 to 1,639 s each on 16 vCPUs (AMD EPYC, Intel Xeon).", "HSE06 single point with a core hole, in VASP, from a semilocal warm-up, 6 runs (179 to 180 atoms): 1,510 to 2,242 s each on 16 vCPUs (AMD EPYC).", "PBEsol single points without a core hole and with each, in VASP, from a semilocal warm-up, 4 runs (179 to 180 atoms): 422 to 1,109 s each on 16 vCPUs (AMD EPYC).", "PBEsol single point without a core hole, in VASP, from a semilocal warm-up (180 atoms): 254 s on 16 vCPUs (AMD EPYC)."]}